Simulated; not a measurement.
{"formula": "Ca2ZnSn", "space_group": "Amm2", "property": "Mössbauer parameters", "of": {"nucleus": "119Sn"}, "method": {"name": "r²SCAN", "program": "dft", "known_error": "In our tests its isomer shifts missed 27 measured ones by 0.12 mm/s on average, and its splittings were typically a quarter off, and too large for tin(II)."}, "notes": ["The parameters are for atoms at rest. Velocities are for the γ ray of 23.87 keV. The splitting has the sign of eQVzz, for the excited level's tabulated quadrupole moment Q of −132 mb (Stone, IAEA, INDC(NDS)-0833, 2021).", "The isomer shift is against CaSnO₃ or SnO₂, from the density at the nucleus by a straight line that is fitted to the measured shifts of 27 sites. How well it ranks similar crystals hasn't been tested.", "Spin–orbit coupling is left out, which can move the gradients at and beside Sn. In our tests it moved some heavy elements' by next to nothing, and Bi's in Bi₂Se₃ by over half."], "caution": "The crystal's structure or ground state is in some doubt; see the notes after the results.", "values": {"sites": {"Sn": {"isomer_shift_mm_per_s": 1.86, "quadrupole_splitting_mm_per_s": -0.71, "Vzz_1e21_V_per_m2": 7.97, "asymmetry": 0.68, "Vzz_axis": "along c"}}}, "structure": {"cell": {"a": 4.456, "b": 4.551, "c": 11.294}, "sites": [["Ca", "2a", 0, 0, 0], ["Ca", "2b", 0.5, 0, 0.2819], ["Zn", "2a", 0, 0, 0.7091], ["Sn", "2b", 0.5, 0, 0.5721]], "relaxed_in": "r²SCAN", "starting_structure": "a calculated one from the Open Quantum Materials Database"}, "ground_state": {"method": "r²SCAN", "program": "dft", "energy_above_hull_meV_per_atom": 98, "magnetic_order": "none"}, "notes_on_the_results": {"notes": ["By Löwdin's projections, Sn's valence shell holds 1.51 s and 3.79 p electrons, of which the p orbital along the axis of Vzz holds 1.22 electrons, and the two across it 1.28 each on average. These counts move charge from anions to cations, so they compare only between sites with like neighbours, and to about 0.03 electron. In our tests an imbalance of under 0.2 electron followed the gradient poorly. In a few test crystals an s electron was worth about +3.6 mm/s of shift, and a p electron −0.4.", "The remaining notes are on the crystal's structure and ground state.", "Another structure of this formula, one from the Materials Project in space group Fm-3m, lies 33 meV per atom below the crystal."]}, "run_times": {"this_property": ["r²SCAN single point with electric field gradients, 2 runs (4 atoms): 23 s (3,600 k-points) and 1.7 min (9,000 k-points) on 16 vCPUs (Intel Xeon).", "r²SCAN single point (4 atoms, 1,944 k-points): 88 s on 4 vCPUs (Intel Xeon).", "Together these used 40 vCPU-minutes."]}}